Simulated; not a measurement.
{"formula": "TlCl", "space_group": "Pm-3m", "property": "relaxed structure and ground state", "method": {"name": "optB86b-vdW", "program": "VASP 6.6.1", "in_general": "The crystal is relaxed with density functional theory in VASP, a plane-wave PAW code, using optB86b-vdW, a nonlocal van der Waals functional, with spin. DFT starts from a learned potential's guess (PET-MAD or PET-OMat) where that lies near the starting structure, and from the starting structure too where the guess goes far. A few collinear magnetic orders are tried wherever a moment survives, and the relaxation keeps the starting symmetry unless such an order lowers it. All this is at 0 K, for perfectly ordered crystals, without zero-point energy, spin–orbit coupling or a Hubbard U. VASP gives the energies, forces and stresses, and our own optimiser moves the atoms and the cell, with the stress corrected for the finite cutoff.", "caveats": ["Spin–orbit coupling, which is left out, may narrow this gap. In our tests on 202 insulators with thallium, pooled over methods from PBE and r²SCAN to hybrids and G₀W₀, it took 0.15 eV off the gap in the median, and up to 1.0."]}, "values": {"volume_Å3_per_atom": 27.73, "density_g_per_cm3": 7.18, "formation_energy_eV_per_atom": -1.136, "band_gap_eV": 2.04, "least_direct_gap_eV": 2.04, "magnetic_order": "none"}, "structure": {"cell": {"a": 3.814}, "sites": [["Tl", "1a", 0, 0, 0], ["Cl", "1b", 0.5, 0.5, 0.5]], "relaxed_in": "optB86b-vdW", "starting_structure": "a measured one from the Crystallography Open Database", "before_relaxation": {"space_group": "Pm-3m", "cell": {"a": 3.834}, "sites": [["Tl", "1a", 0, 0, 0], ["Cl", "1b", 0.5, 0.5, 0.5]]}}, "measured": ["Measured at an unlisted temperature: a = 3.834 Å (Wyckoff, Crystal Structures, volume 1, 1963; COD 9008794). That cell is probably in the old kX units, and so may be 0.2% too short. The relaxed volume is 1.6% smaller."], "notes_on_the_results": {"notes": ["Relaxed TlCl: space group Pm-3m, 2 atoms in the primitive cell, 27.73 Å³ per atom, 7.18 g/cm³", "Neighbours: Tl has 8 Cl at 3.30 Å [TlCl₈ cube]. Cl has 8 Tl at 3.30 Å. The shortest Tl–Tl distance is 3.81 Å.", "Formation energy: −1.136 eV per atom, from hcp Tl (space group P6_3/mmc) and Cl₂ molecules.", "Magnetism: no moments survive from a start with parallel spins.", "Band gap (optB86b-vdW): 2.04 eV, direct, at X. Spin–orbit coupling, which is left out, may narrow this gap. In our tests on 202 insulators with thallium, pooled over methods from PBE and r²SCAN to hybrids and G₀W₀, it took 0.15 eV off the gap in the median, and up to 1.0."]}, "run_times": {"this_calculation": ["The learned potential PET-MAD, first guess at the structure, which DFT may not use (2 atoms): 14 s on 4 vCPUs (AMD EPYC).", "VASP, optB86b-vdW single point (2 atoms, 5×5×5 k-mesh, spin-polarised, light settings): 11 s on 16 vCPUs (AMD EPYC).", "The learned potential PET-OMat, finite-difference Hessian to precondition DFT's relaxation, 2 runs (2 atoms): 7 to 9 s each on 4 vCPUs (AMD EPYC).", "VASP, optB86b-vdW relaxation, 2 runs (2 atoms, 3 steps): 27 s (5×5×5 k-mesh) and 40 s (500 k-points) on 16 vCPUs (AMD EPYC).", "VASP, optB86b-vdW single point with band energies (2 atoms, 256 k-points, bands at 89 k-points): 22 s on 16 vCPUs (AMD EPYC).", "Together these used 29 vCPU-minutes."]}}